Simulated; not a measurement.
{"formula": "CsHoZnTe3", "space_group": "Cmcm", "property": "the gap in a hybrid whose exact exchange follows the crystal's screening at every distance", "method": {"name": "a range-separated dielectric-dependent hybrid, starting from the crystal as relaxed in r²SCAN+rVV10", "program": "dft", "run_in": "DD-RSH-CAM", "in_general": "DD-RSH-CAM (Chen et al., 2018, Phys. Rev. Materials 2, 073803) has full exact exchange at short range, and at long range a share 1/ε∞, by r²SCAN. Elements beyond Ni bring spin–orbit coupling, except beside some lanthanides. Zero-point motion is omitted. On 37 semiconductors without O or Cu, at measured cells, its mean error was 0.16 eV, and plain HSE06's 0.22. Many oxides' gaps are 0.5 to 1 eV too wide. The DFT code gives the permittivity, the screening and the levels. Our own scripts fit the range, and find the band edges, taking levels between the k-mesh's points from a like hybrid of shorter range.", "caveats": ["Our PAW files hold the 4f electrons of Ho in the core, as those of a trivalent ion, so its 4f moments and levels are left out unless a method treats that shell by name."]}, "notes": ["The 4f electrons of Ho are held in the core, so this is the gap between the other bands, and any 4f level inside it is missed. The hybrid's stated error wasn't measured on such crystals.", "The DFT code can't include spin–orbit coupling with that core, and with Te present the coupling may narrow the gap, by anything from next to nothing to some tenths of an eV or more."], "structure": {"cell": {"a": 4.364, "b": 16.744, "c": 11.568}, "sites": [["Cs", "4c", 0, 0.2554, 0.25], ["Ho", "4a", 0, 0, 0], ["Zn", "4c", 0, 0.5402, 0.25], ["Te", "4c", 0, 0.9419, 0.25], ["Te", "8f", 0, 0.3775, 0.5562]], "relaxed_in": "r²SCAN+rVV10", "starting_structure": "a measured one from the Crystallography Open Database"}, "values": {"band_gap_by_DD-RSH-CAM_in_eV": 2.43, "excess_of_the_least_direct_gap_over_the_band_gap_by_DD-RSH-CAM_in_eV": 0.06, "electronic_permittivity_by_r²SCAN": 6.11, "inverse_range_of_the_screening_in_Å⁻¹": 1.16}, "notes_on_the_results": {"notes": ["The DFT code calculated the crystal as relaxed in r²SCAN+rVV10, with no atom moved, and made its orbitals self-consistent in the dielectric-dependent hybrid DD-RSH-CAM. Here its share of exact exchange falls from 100% at short range to 16.4% at long range, and the rest is PBE's. The share is half way down when two electrons are 0.41 Å apart.", "The share at long range is the inverse of the electronic permittivity, which by perturbation theory in r²SCAN is 6.11, the mean of the principal values 4.80, 6.76 and 6.78.", "The inverse range, μ = 1.16 Å⁻¹, is fitted to the screening, as calculated at 1794 wavevectors in the random-phase approximation on r²SCAN's bands.", "Band gap in DD-RSH-CAM, without spin–orbit coupling: 2.43 eV, indirect, from Γ to the zone-boundary point k = (0, 1, 0). The least direct gap is 2.50 eV, at Γ. Here k is in the reciprocal axes of the conventional cell."]}, "run_times": {"this_calculation": ["r²SCAN DFPT permittivity and Born charges with their ground state (12 atoms, 48 k-points, 768-point k-mesh for the field's response in a reduced basis): 4.5 min on 16 vCPUs (AMD EPYC).", "RPA@r²SCAN dielectric matrix at one q-point with its ground state (12 atoms, 3 k-points, 1,763 empty bands, 150 eV screening cutoff): 36 s on 16 vCPUs (AMD EPYC).", "DD-RSH-CAM single point (12 atoms, 24 k-points): 79 s on 16 vCPUs (AMD EPYC).", "DD-RSH-CAM's screened stand-in single point with band energies (12 atoms, 24 k-points, bands at 3 k-points): 5.3 min on 16 vCPUs (Intel Xeon).", "Together these used 3.1 vCPU-hours."]}}